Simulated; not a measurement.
{"formula": "LiHfNiAl", "space_group": "F-43m", "property": "refractive index and optical absorption", "method": {"name": "r²SCAN by independent particles, moved to HSE06's gap, without excitons, local fields, phonons or spin–orbit coupling", "program": "dft", "known_error": "In our tests on 54 crystals with direct gaps over 1.2 eV, it missed the refractive index measured below the gap by 3% on average, while Abbe numbers were about a quarter too high, and absorption near the edge was often only half the measured."}, "notes": ["The onsets share the error of HSE06's gap. In our tests on eight compounds of Cr, Fe, Co or Ni without moments, HSE06's gap was always wider than the measured one, by 0.5 to 2.3 eV, about as much as it lay above plain r²SCAN's.", "The remaining notes are on the crystal's structure and ground state.", "In an intermetallic compound, boride, carbide or silicide of a transition metal, the gap in r²SCAN can be too wide as well as too narrow."], "caution": "Some of these results are doubtful; see the notes after them.", "values": {"refractive_index_at_long_wavelengths": 4.45, "electronic_permittivity": 19.8, "refractive_index_at_589_nm": 4.46, "abbe_number": null, "onset_of_direct_absorption_at_1_per_μm_eV": 1.62, "onset_above_band_gap_eV": 0.58, "onset_of_direct_absorption_at_10_per_μm_eV": 1.68, "direct_absorption_at_589_nm_per_μm": 74, "efficiency_of_an_ideal_solar_cell_0.5_μm_thick_by_direct_absorption_percent": 16.8}, "structure": {"cell": {"a": 6.08}, "sites": [["Li", "4a", 0, 0, 0], ["Hf", "4c", 0.25, 0.25, 0.25], ["Ni", "4b", 0.5, 0.5, 0.5], ["Al", "4d", 0.75, 0.75, 0.75]], "relaxed_in": "r²SCAN", "starting_structure": "a calculated one from the Alexandria database"}, "ground_state": {"method": "r²SCAN", "program": "dft", "energy_above_hull_meV_per_atom": 6, "magnetic_order": "none"}, "notes_on_the_results": {"notes": ["Every transition is moved up by 0.25 eV, which makes the least direct gap 1.62 eV, as in HSE06. The band gap in HSE06 is 1.04 eV, and without phonons nothing is absorbed between the two.", "The transition across r²SCAN's least direct gap, at X, is weak: its Kane energy 2|p|²/m is 0.93 eV, as a mean over polarisations. That is summed over the 2 transitions within about 0.03 eV of the lowest. The first transition at that point whose mean Kane energy is 1 eV or more lies 1.53 eV higher. But absorption is strong just above that gap, so the transition across the least direct gap doesn't describe the edge.", "Up to 9 eV, the mean ε₂, smoothed by 0.1 eV, has peaks of 40 at 1.9 eV and 25 at 3.3 eV.", "Light of 589 nm lies above the direct gap, so the index there is the real part of a complex one, which we haven't tested and which can change fast with the wavelength. The index doesn't rise from 656 nm to 486, where it is 6.43 and 3.04, so it has no Abbe number.", "Sunlight (AM1.5G) offers 46.1 mA/cm² above the band gap of 1.04 eV, of which a film 500 nm thick on a mirror, with no reflection at its front, absorbs 24.8 by direct transitions. With only the radiative loss of a perfect absorber with that gap, a film's efficiency would be 16.8%. With so indirect a gap a real film also absorbs with a phonon's help, as silicon does, and could be far more efficient.", "Spin–orbit coupling, which is left out, narrows the least direct gap by 0.17 eV, and may move the onsets by as much."]}, "run_times": {"this_property": ["HSE06 single point with band energies (4 atoms, 7×7×7 k-mesh, bands at 5 k-points): 19 s on 16 vCPUs (Intel Xeon).", "r²SCAN single point with independent-particle optics (4 atoms, 8×8×8 k-mesh, 48 bands, k·p interpolation between the k-points): 16 s on 4 vCPUs (Intel Xeon).", "r²SCAN single point with independent-particle optics (4 atoms, 8×8×8 k-mesh, 1 k-point for the optics, 16 empty bands): 8 s on 4 vCPUs (Intel Xeon).", "Together these used 6.7 vCPU-minutes."]}}